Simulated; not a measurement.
{"formula": "RbSr2OsO5", "space_group": "Immm", "property": "altermagnetism and spin splitting", "method": {"name": "r²SCAN", "program": "dft", "known_error": "Its classing of a given order agreed with a second analysis for all 137 antiferromagnets in our tests, so it is as sure as the calculated order and structure."}, "notes": ["The values leave out spin–orbit coupling.", "The remaining notes are on the crystal's structure and ground state.", "With spin–orbit coupling a gap in r²SCAN is usually too narrow, so it needn't be nearer the real one than the gap without.", "The magnetic orders were compared without spin–orbit coupling, which is strong on Os, and can change which is lowest.", "r²SCAN can choose the wrong magnetic order, or give one to a crystal that really has none."], "caution": "The crystal's structure or ground state is in some doubt; see the notes after the results.", "values": {"is_altermagnet": false, "largest_spin_moment_within_a_sphere_μB": 1.22}, "structure": {"cell": {"a": 3.897, "b": 6.239, "c": 11.429}, "sites": [["Rb", "2a", 0, 0, 0], ["Sr", "4j", 0.5, 0, 0.2772], ["Os", "2c", 0.5, 0.5, 0], ["O", "2d", 0.5, 0, 0.5], ["O", "8l", 0, 0.2138, 0.3711]], "relaxed_in": "r²SCAN", "starting_structure": "a calculated one from the Alexandria database"}, "ground_state": {"method": "r²SCAN", "program": "dft", "energy_above_hull_meV_per_atom": 0, "magnetic_order": "antiferromagnetic"}, "notes_on_the_results": {"notes": ["In the calculated order, spins are opposed in all of the Os–Os pairs at 3.90 Å. The real crystal's pattern can be another.", "It isn't an altermagnet, since a translation takes one spin's atoms to the other's, which makes the two spins' bands the same at every k-point. None of the orders that were searched is one.", "The remaining notes are on the crystal's structure and ground state.", "Without a U, the gap in r²SCAN of a compound with moments on an open d shell can be several times too narrow."]}}